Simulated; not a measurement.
{"formula": "Ce3Pb2Sn5", "space_group": "Cmmm", "property": "plasma frequency and Fermi velocity", "method": {"name": "r²SCAN", "program": "The DFT code and BoltzTraP2 26.3.1", "known_error": "In our tests on 28 metals, its plasma frequencies missed the measured ones by 13% in the median and were mostly too high, most of all in the magnets Fe and FeSn, at 1.7 and 2.6 times the measured."}, "notes": ["BoltzTraP2 interpolated the bands from 13072 irreducible k-points. The sums over the Fermi surface are at 300 K, without spin–orbit coupling. The plasma frequency is Drude's, unscreened. All electrons are taken to have one mean free path λ, which isn't calculated. Correlations that make electrons heavier are left out.", "These are the figures of the magnetic order that is given, and can change much with that order.", "Where Ce's 4f states lie at the Fermi level, their correlation can make the real velocity and plasma frequency far lower.", "The remaining notes are on the crystal's structure and ground state.", "r²SCAN leaves the 4f electron of trivalent Ce at the Fermi level, which can make an insulator a metal. A partly filled 4f shell has several states in r²SCAN, and a calculation can end in one that is up to 0.1 eV per atom above the lowest.", "r²SCAN can give a metal moments that are too large, or that the real one lacks, and can choose the wrong order."], "caution": "The crystal's structure or ground state is in some doubt; see the notes after the results.", "values": {"plasma_frequency_eV": 3.43, "rms_fermi_velocity_1e5_m_per_s": 4.67, "resistivity_times_mean_free_path_1e-16_ohm_m2": 22.0, "lowest_plasma_frequency_eV": 2.83, "highest_plasma_frequency_eV": 3.9, "resistivity_times_mean_free_path_along_best_axis_1e-16_ohm_m2": 18.2, "resistivity_times_mean_free_path_along_worst_axis_1e-16_ohm_m2": 29.8, "spin_polarisation_of_current_percent": -9}, "structure": {"cell": {"a": 4.539, "b": 26.238, "c": 4.762}, "sites": [["Ce", "2a", 0, 0, 0], ["Ce", "4i", 0, 0.1856, 0], ["Pb", "4j", 0, 0.0961, 0.5], ["Sn", "2c", 0.5, 0, 0.5], ["Sn", "4i", 0, 0.4068, 0], ["Sn", "4j", 0, 0.2878, 0.5]], "relaxed_in": "r²SCAN", "starting_structure": "a calculated one from the Open Quantum Materials Database"}, "ground_state": {"method": "r²SCAN", "program": "dft", "energy_above_hull_meV_per_atom": 6, "magnetic_order": "ferromagnetic", "kind_of_order_is_decided_in_this_method": false}, "notes_on_the_results": {"notes": ["The plasma frequency is 3.90 eV along a, 3.49 along c and 2.83 along b, with a root mean square of 3.43.", "The resistivity times λ is 18.2 × 10⁻¹⁶ Ω m² along a, 20.8 along c and 29.8 along b, with a harmonic mean of 22.0.", "The mean plasma frequency is 2.32 eV for the majority spin and 2.53 eV for the minority spin, which add in squares. In these sums the two spins have 0.34 and 0.25 states per eV and atom, with root-mean-square velocities of 4.16 and 5.27 × 10⁵ m/s. With one relaxation time, the current's spin polarisation is 9%, in favour of the minority spin.", "The remaining notes are on the crystal's structure and ground state.", "The magnetic order is undecided, since the lowest states are too close to rank with confidence."]}, "run_times": {"this_property": ["r²SCAN single point with band energies, 34 runs (10 atoms, 480 k-points, spin-polarised): from 2.1 min to 32 min (both of those: bands at 934 k-points) on 16 vCPUs, summing to 4.5 h.", "BoltzTraP2, band interpolation and Boltzmann transport, 5 runs (10 atoms, 16 bands): from 4 s (68 irreducible k-points) to 50 s (2,300 irreducible k-points) on 4 vCPUs (AMD EPYC), summing to 78 s.", "BoltzTraP2, band interpolation and Boltzmann transport, 2 runs (10 atoms, 16 bands): 2.4 min (6,352 irreducible k-points) and 11 min (13,072 irreducible k-points) on 32 vCPUs.", "Together these used 79 vCPU-hours."]}}